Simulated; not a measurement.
{"formula": "RbNiScF6", "space_group": "Imma", "property": "refractive index and optical absorption", "method": {"name": "r²SCAN+U by independent particles, moved to HSE06's gap, without excitons, local fields, phonons or spin–orbit coupling", "program": "dft", "known_error": "We have no test on magnets, and in our tests on 54 other crystals with direct gaps over 1.2 eV, it missed the refractive index measured below the gap by 3% on average."}, "notes": ["In a magnet one shift for all transitions is crude, and those within an ion's own shell, which colour many such crystals, are missing.", "The onsets share the error of HSE06's gap. In our tests on 44 magnetic insulators of 3d metals, HSE06 missed the measured gap, mostly an edge of absorption, by 0.7 eV on average, and was usually too wide.", "The remaining notes are on the crystal's structure and ground state.", "In our tests on five chlorides and bromides, the gap in r²SCAN with a U was up to 1.5 eV too narrow. We have tested no fluoride, whose gap may be several eV too narrow.", "r²SCAN+U can choose the wrong magnetic order, or give one to a crystal that really has none."], "structure": {"cell": {"a": 7.31, "b": 7.589, "c": 10.552}, "sites": [["Rb", "4e", 0, 0.25, 0.5833], ["Ni", "4c", 0.25, 0.25, 0.25], ["Sc", "4a", 0, 0, 0], ["F", "4e", 0, 0.25, 0.317], ["F", "4e", 0, 0.25, 0.9293], ["F", "16j", 0.2004, 0.0593, 0.1212]], "relaxed_in": "r²SCAN+U (U = 2.4 eV on Ni)", "starting_structure": "a calculated one from the Alexandria database"}, "values": {"refractive_index_at_long_wavelengths": 1.45, "electronic_permittivity": 2.1, "refractive_index_at_589_nm": 1.46, "refractive_index_at_589_nm_by_polarisation": {"along a": 1.47, "along b": 1.45, "along c": 1.46}, "birefringence_at_long_wavelengths": 0.025, "birefringence_at_589_nm": 0.027, "abbe_number": 74, "onset_of_direct_absorption_at_1_per_μm_eV": 6.6, "onset_above_band_gap_eV": 0.49, "onset_of_direct_absorption_at_10_per_μm_eV": 8.67, "direct_absorption_at_589_nm_per_μm": 0, "efficiency_of_an_ideal_solar_cell_0.5_μm_thick_by_direct_absorption_percent": 0.0}, "ground_state": {"method": "r²SCAN+U", "program": "dft", "energy_above_hull_meV_per_atom": 30, "magnetic_order": "antiferromagnetic"}, "notes_on_the_results": {"notes": ["Every transition is moved up by 1.20 eV, which makes the least direct gap 6.11 eV, as in HSE06. That is also its band gap.", "The transition across r²SCAN+U's least direct gap, at Γ, is forbidden or nearly so: its Kane energy 2|p|²/m is under 0.01 eV. The first transition at that point whose mean Kane energy is 1 eV or more lies 2.57 eV higher.", "Direct absorption that is under 1 per μm, but can still matter in a thick piece, begins at the least direct gap of 6.11 eV.", "Some polarisation reaches 1 per μm at 6.55 eV, and at 7.05 eV all of them do, a spread of 0.50 eV. By axis, it is first reached at 6.55 eV along a, 7.05 eV along b and 6.66 eV along c.", "Up to 13 eV, the mean ε₂, smoothed by 0.1 eV, has peaks of 0.31 at 7.7 eV, 2.0 at 10.1 eV and 1.6 at 12.5 eV."]}, "run_times": {"this_property": ["HSE06 single point with band energies (18 atoms, 16 k-points, bands at 3 k-points, spin-polarised): 39 s on 16 vCPUs (Intel Xeon).", "r²SCAN+U single point with independent-particle optics (18 atoms, 5×5×5 k-mesh, 160 bands, k·p interpolation between the k-points, spin-polarised): 32 s on 16 vCPUs (AMD EPYC).", "r²SCAN+U single point with independent-particle optics (18 atoms, 5×5×5 k-mesh, 1 k-point for the optics, 57 empty bands, spin-polarised): 22 s on 16 vCPUs (AMD EPYC).", "Together these used 25 vCPU-minutes."]}}